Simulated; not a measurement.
{"formula": "Y2Ni2Si2C", "space_group": "C2/m", "property": "orbital make-up of the electronic states", "method": {"name": "r²SCAN, with Löwdin's projections of the states", "program": "our DFT code", "known_error": "In our tests on 61 crystals, our DFT code and VASP agreed within 0.05 eV on a centre and 1 point on a share nine times in ten, but another choice of orbitals often changes a share by 10 to 60% of itself, and typically moves a centre by 0.1 eV, or by 0.3 for an early metal's d and 0.7 for a metal's p."}, "notes": ["Our DFT code projects the states on free atoms' orbitals, made orthogonal by Löwdin's method, and our own script averages over energy, so counts and shares are approximate.", "A shell's centre is the mean energy of the middle 80% of its filled states, over all its element's atoms, and its marks are the means around their 10% and 90% points. Its count includes its share of the bonds, so a formally empty shell has one too.", "Energies are from the Fermi level, and states are counted down to −12 eV, or −17 for Y 4d, Si 3p and C 2p. A shell may have gaps between its marks, so its centre is a mean and needn't be a level. Weight in a distant band can pull a mark far out, and the centre too.", "Densities of states are of both spins, and are converged to about 5%, except beside narrow peaks and in dips. Those at the Fermi level are averaged over about 0.1 eV, so beside a steep edge they take in its tail.", "The rest of the states lies in shells that aren't named, such as most elements' outer s, or in no orbital, as between the atoms. Most metals' empty p shells aren't projected on, so their neighbours' counts and shares take in part of that weight.", "The d shell of Y is wide enough to take in part of the neighbours' states, so its weight in the filled states and at the Fermi level can be too high."], "structure": {"cell": {"a": 10.451, "b": 3.898, "c": 6.781, "beta": 128.44}, "sites": [["Y", "4i", 0.4369, 0, 0.1693], ["Ni", "4i", 0.2026, 0, 0.3018], ["Si", "4i", 0.1534, 0, 0.6004], ["C", "2a", 0, 0, 0]], "relaxed_in": "r²SCAN", "starting_structure": "a calculated one from the Alexandria database"}, "values": {"filled_shells": {"Y 4d": {"electrons_per_atom": 2.2, "centre_eV": null, "lower_mark_eV": null, "upper_mark_eV": -0.4}, "Ni 3d": {"electrons_per_atom": 8.8, "centre_eV": -2.77, "lower_mark_eV": -4.5, "upper_mark_eV": -1.0}, "Si 3p": {"electrons_per_atom": 3.0, "centre_eV": -3.36, "lower_mark_eV": -6.0, "upper_mark_eV": -0.9}, "C 2p": {"electrons_per_atom": 3.3, "centre_eV": -3.73, "lower_mark_eV": -5.3, "upper_mark_eV": -0.7}}, "states_at_the_fermi_level_per_eV_per_atom": 0.6, "mean_states_per_eV_per_atom_in_ranges_from_the_fermi_level": {"−1.5 to 0 eV": 0.55, "−0.3 to 0 eV": 0.69, "0 to 0.3 eV": 0.52, "0 to 1.5 eV": 0.37}, "shares_at_the_fermi_level_percent": {"Ni 3d": 34, "Y 4d": 31, "Si 3p": 15, "C 2p": 14, "the rest": 6}, "states_at_the_fermi_level_per_eV_per_atom_of_its_element": {"Y 4d": 0.66, "Ni 3d": 0.71, "Si 3p": 0.31, "C 2p": 0.57}}, "ground_state": {"method": "r²SCAN", "program": "our DFT code", "energy_above_hull_meV_per_atom": 92, "magnetic_order": "none"}, "notes_on_the_results": {"notes": ["Part of Y 4d lies far down, among the s bands, which pull its lower mark down to −8.7 eV, and can pull its centre too, which comes out at −2.95 eV, so neither is given as a value.", "Within 1.5 eV of the Fermi level the density of states, per eV and atom and averaged over about 0.1 eV, is highest (0.73) at −0.90 eV. It stays above half of that from −1.13 to +0.83 eV. Within 1.5 eV of the Fermi level it is lowest (0.16) at +1.45 eV."]}, "run_times": {"this_property": ["Our DFT code, r²SCAN single point with density of states (7 atoms, 11×11×11 k-mesh, 19×19×19 k-mesh for the density of states): 36 s on 16 vCPUs (AMD EPYC)."]}}